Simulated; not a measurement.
{"case": "Ge in place of Si at the interface of PtSi(001) on Si(001)", "method": "The results below are calculated by density functional theory, and not measured. Each follows the name of its functional. The learned potential PET-MAD relaxed 322 starting structures. From its lowest, r²SCAN in our DFT code (PAW, 500 eV, Gaussian smearing of 0.1 eV) relaxed 23 to 0.02 eV/Å on a shifted 2×2 k-mesh, and gave the listed sites' values on 4×4. The slab has a dipole correction. Its two ends are held, at the distance that PET-MAD's relaxation or else the clean cell gave, unless r²SCAN's stress across it was over 0.3 GPa and so reset that. HSE06, also in our DFT code, ran on the whole cell at r²SCAN's structures. Its value is its difference from r²SCAN on 2×2, added to r²SCAN's. Taking that on 2×2 with another shift instead moves the energies and shifts that are given by up to 0.01 eV. Band edges are the bulk crystal's in the same functional, placed in the cell by the potential at its atoms. A site has spin only where a moment is given. Nothing has spin–orbit coupling.", "check_against_measurements": "This method failed its check against measurements: r²SCAN missed 14 segregation and partition energies at silicides and germanides by 0.46 eV (root mean square), against 0.28 eV for guessing zero, though nearly all of those rest on one study each and about half weren't at equilibrium. Its shifts at the lowest site missed 22 measured changes in the effective barrier, mostly at unknown densities of dopant, by 0.26 eV, against 0.29 eV for guessing no change, and had the right sign for only 11 of the 15 that were 0.1 eV or more. No measurement tested the segregation energy from the semiconductor's interior, which site is lowest, the barriers themselves, or any value in HSE06 or at the lower density.", "numerical_checks": "In 24 cases at contacts, r²SCAN single points in VASP came within 0.08 eV of our DFT code's for one segregation energy each and any shift, and a finer k-mesh moved those by up to 0.04 eV. A longer search found no lower site for that energy but for a form of Se in Si that only a dense sheet can take. A slab thinner by a fifth moved four dopants' energies at one contact by up to 0.07 eV from the semiconductor's interior and 0.13 eV from the metal's.", "limits": "This is one ordered interface at 0 K, with one dopant atom in each cell. It has no steps, dislocations, vacancies, clusters or second phases, which can dominate a real sample, and nothing tests whether so much of the dopant would dissolve.", "interface": "Calculated figures here are r²SCAN's, unless another method is named. PtSi (MnP type, space group Pnma, with a = 5.61, b = 3.61 and c = 5.95 Å before straining) is laid with its (001) face on Si(001), and its [0 1 0] direction along the semiconductor's [1 0 0]. The semiconductor has r²SCAN's own lattice, and the contact is strained to fit it, by +0.5% along that direction and −3.0% across it. That leaves it under a mean compression of 2.9 GPa, which a relaxed film lacks. That stress raises a dopant's energy inside the contact by about 0.09 eV for each 5 Å³ that it adds, and does the opposite for one that shrinks the crystal. This orientation was picked because it fits a small cell, and needn't be the one in which a real film grows. Inside the contact, atoms have relaxed 0.07 Å (root mean square) off the strained crystal's sites. The Si ends in a plane of 8 Si, with 2 bonds between those atoms. The next plane has 2 Si, and the one over it 6 Si. The bonds from the semiconductor to the contact, up to 1.2 times the sum of the covalent radii, are 10 Si–Si of 2.32 to 2.49 Å and 2 Si–Pt of 2.44 Å. The contact lacks 1 Pt, whose site 2.6 Å over the boundary is empty. The slab has 29 Å of the semiconductor under 15 Å of the contact. The contact's far face is held on the strained crystal's sites, and is bare. Hydrogen closes every bond of the semiconductor's far face. The learned potential PET-MAD searched over where each crystal ends and how the two lie, with single atoms of Pt and Si added or removed, and r²SCAN relaxed 10 of its lowest structures. The lowest of those was taken. Short anneals with that potential then found no lower arrangement of the same atoms. The search may have missed a lower structure, and kept only abrupt ones, so any mixing or further reaction of the two crystals is left out. The structure wasn't compared with a measured one.", "definitions": "The segregation energy is that of the cell with Ge on the lowest site found at the interface, less that with it on the lowest found in one side's interior, both in place of Si. It is negative where the dopant prefers the interface, which reaches from about 3.7 Å under the boundary to 3.6 Å over it. The boundary is the height at which Si, below, meets PtSi. The energies in sites count from that lowest site at the interface. Every cell is neutral and has one dopant, so in an interior too the dopants form a sheet. Its carriers can pass to the other side, 1 to 2 nm away, so that reference isn't a bulk crystal's at a set Fermi level. The shift is the doped cell's barrier for electrons less the clean cell's, from the electrostatic potential at the deep atoms of each side, so that it includes any band bending in the first 1 to 2 nm. The barrier for holes changes by as much the other way. A barrier lies between the Fermi level and a band edge of bulk Si, and is negative where the Fermi level is in that band. Ge was also tried in place of Pt or as an interstitial, with DFT only where the potential put that near the lowest. Sites that replace different atoms are compared at the chemical potentials that the crystals Si and PtSi set.", "warnings": ["There is no value at a lower density, so how far the results are from a lone dopant's is untested.", "Some of these results are doubtful; see the notes after them."], "dopant_density_in_1e14_per_cm2": 0.84, "segregation_energy_eV": {"from the interior of Si": {"r2SCAN": -0.12, "HSE06": -0.14}, "from the interior of PtSi": {"r2SCAN": -0.58, "HSE06": -0.55}}, "electron_barrier_shift_eV": {"r2SCAN": -0.01, "HSE06": -0.02}, "lowest_site_at_the_interface": {"relaxed_in": "r2SCAN", "place": "the first atomic layer of Si", "sort": "in place of Si", "height_over_the_boundary_A": -0.4, "neighbours": "4 Si at 2.45 to 2.55 Å and 2 Pt at 3.06 to 3.09 Å", "replaces_atom": 192}, "partition_energy_eV": {"inside PtSi less inside Si": {"r2SCAN": 0.46, "HSE06": 0.41}}, "barriers_eV": {"r2SCAN": {"clean": {"for electrons": 0.75, "for holes": 0.03}, "doped": {"for electrons": 0.74, "for holes": 0.04}}, "HSE06": {"clean": {"for electrons": 1.0, "for holes": 0.15}, "doped": {"for electrons": 0.98, "for holes": 0.17}}}, "sites": [{"relaxed_in": "r2SCAN", "place": "the interior of Si", "sort": "in place of Si", "height_over_the_boundary_A": -15.6, "neighbours": "4 Si at 2.39 Å", "replaces_atom": 83, "counts_as_the_interface": false, "energy_eV": {"r2SCAN": 0.12, "HSE06": 0.14}}, {"relaxed_in": "r2SCAN", "place": "the seventh atomic layer of Si", "sort": "in place of Si", "height_over_the_boundary_A": -8.8, "neighbours": "4 Si at 2.39 Å", "replaces_atom": 97, "counts_as_the_interface": false, "energy_eV": {"r2SCAN": 0.12}}, {"relaxed_in": "r2SCAN", "place": "the third atomic layer of Si", "sort": "in place of Si", "height_over_the_boundary_A": -3.2, "neighbours": "4 Si at 2.41 to 2.46 Å", "replaces_atom": 180, "counts_as_the_interface": true, "energy_eV": {"r2SCAN": 0.07, "HSE06": 0.08}, "electron_barrier_shift_eV": {"r2SCAN": 0.0, "HSE06": 0.0}}, {"relaxed_in": "r2SCAN", "place": "the second atomic layer of Si", "sort": "in place of Si", "height_over_the_boundary_A": -1.8, "neighbours": "4 Si at 2.42 to 2.54 Å", "replaces_atom": 191, "counts_as_the_interface": true, "energy_eV": {"r2SCAN": 0.02, "HSE06": 0.03}, "electron_barrier_shift_eV": {"r2SCAN": -0.01, "HSE06": -0.01}}, {"relaxed_in": "r2SCAN", "place": "the first atomic layer of Si", "sort": "in place of Si", "height_over_the_boundary_A": -0.6, "neighbours": "4 Si at 2.42 to 2.57 Å and 1 Pt at 3.16 Å", "replaces_atom": 182, "counts_as_the_interface": true, "energy_eV": {"r2SCAN": 0.08}, "electron_barrier_shift_eV": {"r2SCAN": -0.04}}, {"relaxed_in": "r2SCAN", "place": "the first atomic layer of Si", "sort": "in place of Si", "height_over_the_boundary_A": -0.4, "neighbours": "4 Si at 2.45 to 2.55 Å and 2 Pt at 3.06 to 3.09 Å", "replaces_atom": 192, "counts_as_the_interface": true, "energy_eV": {"r2SCAN": 0.0, "HSE06": 0.0}, "electron_barrier_shift_eV": {"r2SCAN": -0.01, "HSE06": -0.02}}, {"relaxed_in": "r2SCAN", "place": "the interior of PtSi", "sort": "in place of Si", "height_over_the_boundary_A": 7.2, "neighbours": "6 Pt at 2.50 to 2.75 Å", "replaces_atom": 282, "counts_as_the_interface": false, "energy_eV": {"r2SCAN": 0.58, "HSE06": 0.55}}, {"relaxed_in": "r2SCAN", "place": "the interior of PtSi", "sort": "in place of Si", "height_over_the_boundary_A": 7.2, "neighbours": "6 Pt at 2.48 to 2.73 Å", "replaces_atom": 256, "counts_as_the_interface": false, "energy_eV": {"r2SCAN": 0.63}}], "change_in_an_electrons_potential_energy": {"about": "In r²SCAN, with the dopant on that lowest site: the median over the other atoms in slices of 4 Å, against the deep atoms of Si.", "height_over_the_boundary_A": [-29, -27, -22, -18, -14, -10, -6, -2, 2, 6, 10, 14], "eV": [0.0, 0.0, 0.0, 0.0, 0.0, 0.0, 0.0, 0.0, 0.01, 0.01, 0.01, 0.01]}, "structures": {"about": "Cartesian positions in Å, both relaxed in r²SCAN. The doped one has the lowest site at the interface, and began from PET-MAD's relaxed structure. Atoms count from 1.", "cell": [[7.6993, 7.6993, 0.0], [-7.6993, 7.6993, 0.0], [0.0, 0.0, 58.7705]], "boundary_z": 37.02, "held_atoms": [1, 2, 9, 10, 17, 18, 25, 26, 33, 34, 41, 42, 49, 50, 57, 58, 65, 66, 67, 68, 69, 70, 71, 72, 73, 74, 75, 76, 77, 78, 79, 80, 245, 246, 247, 248, 258, 259, 260, 261, 271, 272, 273, 274, 284, 285, 286, 287, 297, 298, 299, 300, 310, 311, 312, 313], "clean": ["Si 7.388 7.701 7.873", "Si 0.037 1.927 9.159", "Si -5.742 5.777 10.518", "Si -5.779 7.702 11.878", "Si 3.845 11.553 13.239", "Si -3.850 5.779 14.600", "Si -1.925 1.930 15.961", "Si -1.925 3.855 17.322", "Si -0.311 3.851 7.873", "Si 0.037 5.776 9.159", "Si -5.742 9.627 10.518", "Si 1.921 3.853 11.878", "Si -3.854 7.703 13.239", "Si -3.850 9.629 14.600", "Si -1.925 5.780 15.960", "Si -1.925 7.705 17.322", "Si 3.539 11.551 7.873", "Si -3.813 5.776 9.159", "Si -1.892 1.928 10.518", "Si -1.929 3.853 11.878", "Si 7.695 7.703 13.239", "Si -0.001 1.929 14.599", "Si -5.775 5.780 15.960", "Si -5.775 7.705 17.321", "Si -4.161 7.701 7.873", "Si -3.813 9.626 9.159", "Si -1.892 5.777 10.518", "Si -1.929 7.702 11.878", "Si -0.004 3.854 13.239", "Si 0.000 5.779 14.599", "Si 1.924 1.930 15.960", "Si 1.924 3.855 17.322", "Si 3.538 3.851 7.873", "Si 3.886 5.776 9.159", "Si -1.892 9.627 10.518", "Si -1.929 11.552 11.878", "Si -0.004 7.703 13.239", "Si -0.001 9.629 14.599", "Si 1.924 5.780 15.961", "Si 1.924 7.705 17.322", "Si 3.538 7.701 7.873", "Si 3.886 9.626 9.159", "Si -1.892 13.477 10.518", "Si 5.770 7.702 11.878", "Si -0.004 11.553 13.239", "Si -0.001 13.478 14.599", "Si 1.924 9.629 15.960", "Si 1.924 11.555 17.322", "Si -0.311 7.701 7.873", "Si 0.037 9.626 9.159", "Si 1.957 5.777 10.518", "Si 1.921 7.703 11.878", "Si 3.845 3.854 13.239", "Si 3.849 5.779 14.600", "Si -1.925 9.629 15.961", "Si -1.925 11.555 17.322", "Si -0.311 11.551 7.873", "Si 0.037 13.476 9.159", "Si 1.957 9.627 10.518", "Si 1.921 11.552 11.878", "Si 3.845 7.703 13.239", "Si 3.849 9.629 14.600", "Si 5.774 5.780 15.960", "Si 5.774 7.705 17.322", "H 5.915 7.701 7.670", "H -7.444 7.701 6.500", "H 0.256 3.851 6.500", "H -1.784 3.851 7.670", "H -3.594 3.851 6.500", "H 2.065 11.551 7.670", "H -3.594 7.701 6.500", "H -5.634 7.701 7.670", "H 2.065 3.851 7.670", "H -3.594 11.551 6.500", "H 4.105 7.701 6.500", "H 2.065 7.701 7.670", "H 0.256 7.701 6.500", "H -1.784 7.701 7.670", "H 0.256 11.551 6.500", "H -1.784 11.551 7.670", "Si 0.000 0.006 18.683", "Si 0.000 1.931 20.044", "Si -5.773 5.782 21.406", "Si -5.771 7.707 22.766", "Si -3.847 3.858 24.129", "Si -3.846 5.784 25.489", "Si -1.915 1.934 26.848", "Si -1.909 3.861 28.206", "Si 0.001 15.401 29.560", "Si 0.000 3.856 18.683", "Si 0.001 5.781 20.044", "Si 1.926 1.932 21.404", "Si 1.927 3.857 22.764", "Si -3.847 7.709 24.129", "Si -3.844 9.634 25.490", "Si -1.916 5.784 26.846", "Si -1.918 7.703 28.215", "Si 0.007 3.853 29.586", "Si -3.850 3.856 18.682", "Si -3.849 5.780 20.043", "Si -1.924 1.932 21.406", "Si -1.923 3.858 22.767", "Si 0.003 0.008 24.125", "Si 0.005 1.933 25.485", "Si -5.773 5.782 26.847", "Si -5.772 7.709 28.203", "Si 3.857 11.541 29.546", "Si -3.850 7.705 18.682", "Si -3.849 9.631 20.043", "Si -1.925 5.781 21.404", "Si -1.924 7.706 22.765", "Si 0.003 3.859 24.126", "Si 0.006 5.784 25.487", "Si 1.930 1.936 26.847", "Si 1.927 3.855 28.216", "Si -3.851 7.690 29.564", "Si 3.850 3.856 18.683", "Si 3.850 5.782 20.043", "Si -1.925 9.632 21.405", "Si -1.925 11.558 22.765", "Si 0.000 7.708 24.125", "Si -0.004 9.632 25.486", "Si 1.925 5.785 26.858", "Si 1.925 7.717 28.214", "Si 3.853 3.867 29.574", "Si 3.849 7.706 18.683", "Si 3.850 9.631 20.044", "Si 5.774 5.783 21.405", "Si 5.774 7.708 22.768", "Si -0.002 11.558 24.127", "Si 0.000 13.483 25.488", "Si 1.916 9.636 26.847", "Si 1.917 11.558 28.210", "Si 3.849 7.732 29.575", "Si 0.000 7.706 18.683", "Si 0.000 9.631 20.044", "Si 1.926 5.783 21.405", "Si 1.926 7.709 22.766", "Si 3.850 3.858 24.127", "Si 3.846 5.782 25.489", "Si -1.922 9.635 26.859", "Si -1.921 11.568 28.214", "Si 0.005 7.715 29.582", "Si 0.000 11.556 18.683", "Si 0.001 13.481 20.045", "Si 1.926 9.633 21.405", "Si 1.926 11.557 22.768", "Si 3.849 7.710 24.131", "Si 3.851 9.636 25.495", "Si 5.770 5.785 26.845", "Si 5.772 7.707 28.208", "Si -0.003 11.584 29.586", "Si -0.026 1.907 30.930", "Si 1.952 13.450 32.328", "Si -5.702 7.692 33.640", "Si -3.805 3.866 35.079", "Si -3.688 5.878 36.308", "Si 0.020 5.785 30.943", "Si -5.782 9.588 32.236", "Si 1.932 3.808 33.561", "Si -3.766 7.810 35.014", "Si -3.224 9.709 36.348", "Si -3.864 5.743 30.907", "Si 5.778 9.621 32.353", "Si -1.896 3.865 33.688", "Si -7.620 7.648 34.977", "Si 0.213 1.956 36.176", "Si -3.842 9.621 30.907", "Si -1.943 5.735 32.245", "Si -1.926 7.652 33.565", "Si 0.083 3.948 34.993", "Si 0.628 5.841 36.339", "Si 3.851 5.810 30.923", "Si -1.924 9.634 32.275", "Si -1.957 11.607 33.585", "Si -0.029 7.664 34.933", "Si -0.787 9.536 36.165", "Si 3.867 9.655 30.955", "Si 5.760 5.849 32.297", "Si 5.735 7.719 33.777", "Si -0.129 11.524 35.057", "Si -0.045 13.456 36.441", "Si 0.006 9.655 30.932", "Si 1.953 5.812 32.312", "Si 1.931 7.794 33.654", "Si 3.827 3.830 34.933", "Si 3.072 5.700 36.180", "Si 0.013 13.511 30.965", "Si 1.931 9.691 32.297", "Si 1.902 11.555 33.764", "Si 3.755 7.747 35.186", "Si 3.790 9.749 36.647", "Pt 0.093 6.270 38.673", "Pt 3.129 5.503 41.977", "Pt -2.775 11.153 42.594", "Pt 1.738 3.977 39.508", "Si 2.109 6.350 39.981", "Si 3.740 4.859 38.265", "Si -4.591 10.529 41.111", "Pt -3.806 10.092 38.690", "Pt -0.753 9.310 41.949", "Pt 1.087 7.320 42.585", "Pt -2.132 7.778 39.494", "Si -1.748 10.164 39.949", "Si -0.088 8.738 38.258", "Si -0.755 6.728 41.108", "Si 6.038 9.318 37.501", "Pt -2.739 3.463 39.058", "Pt 0.606 2.972 42.001", "Pt -5.290 8.627 42.569", "Pt -0.483 1.854 39.667", "Si -0.611 4.237 40.066", "Si 1.564 1.822 38.108", "Si -7.222 8.011 41.266", "Si 2.033 13.358 37.536", "Pt -6.547 7.315 39.065", "Pt -3.389 6.690 41.875", "Pt -1.451 4.789 42.484", "Si -4.453 7.938 39.997", "Si -2.215 5.683 38.151", "Si -3.489 4.249 41.149", "Pt 2.264 8.470 38.983", "Pt 5.771 8.152 41.946", "Pt -0.234 13.695 42.609", "Pt 4.494 6.758 39.697", "Si 4.357 9.133 40.195", "Si 6.459 7.060 38.195", "Si -2.095 13.064 41.233", "Pt -1.598 12.302 38.996", "Pt 1.892 11.986 41.955", "Pt 3.638 9.868 42.587", "Pt 0.654 10.643 39.713", "Si 0.496 13.011 40.188", "Si 2.595 11.126 38.342", "Si 1.773 9.237 41.227", "Si 1.165 4.891 43.258", "Pt -0.154 6.008 44.914", "Pt 3.211 5.586 47.955", "Pt -2.737 11.175 48.561", "Pt 1.944 4.250 45.627", "Si 1.220 4.907 49.340", "Si 1.852 6.658 46.273", "Si 3.841 4.803 44.258", "Si -4.641 10.587 47.260", "Pt -0.097 6.026 50.924", "Pt 1.828 4.101 51.614", "Si 1.853 6.643 52.270", "Si 3.778 4.718 50.268", "Si -2.737 8.671 43.203", "Pt -3.993 9.844 44.934", "Pt -0.635 9.436 47.956", "Pt 1.109 7.326 48.557", "Pt -1.909 8.081 45.610", "Si -2.631 8.755 49.337", "Si -2.002 10.489 46.275", "Si -0.016 8.648 44.250", "Si -0.800 6.741 47.256", "Pt -3.946 9.876 50.924", "Pt -2.021 7.951 51.614", "Si -1.996 10.492 52.270", "Si -0.071 8.567 50.268", "Si -1.404 2.366 43.216", "Pt -2.714 3.455 44.885", "Pt 0.645 3.017 47.959", "Pt -5.308 8.605 48.561", "Pt -0.613 1.698 45.609", "Si -1.346 2.341 49.339", "Si -0.722 4.101 46.263", "Si 1.294 2.256 44.241", "Si -7.219 8.039 47.262", "Pt -2.663 3.460 50.924", "Pt -0.738 1.535 51.614", "Si -0.713 4.076 52.270", "Si 1.212 2.151 50.268", "Si -5.297 6.191 43.237", "Pt -6.585 7.283 44.915", "Pt -3.208 6.861 47.957", "Pt -1.457 4.755 48.557", "Pt -4.468 5.541 45.592", "Si -5.197 6.188 49.341", "Si -4.574 7.943 46.271", "Si -2.571 6.098 44.188", "Si -3.363 4.194 47.247", "Pt -6.513 7.309 50.924", "Pt -4.588 5.385 51.614", "Si -4.563 7.926 52.270", "Si -2.638 6.001 50.268", "Si 3.737 7.454 43.221", "Pt 2.404 8.555 44.925", "Pt 5.777 8.159 47.954", "Pt -0.178 13.740 48.551", "Pt 4.525 6.826 45.604", "Si 3.786 7.479 49.333", "Si 4.422 9.238 46.248", "Si 6.399 7.413 44.230", "Si -2.083 13.161 47.250", "Pt 2.470 8.593 50.924", "Pt 4.395 6.668 51.614", "Si 4.420 9.209 52.270", "Si 6.345 7.284 50.268", "Si -0.152 11.267 43.215", "Pt -1.460 12.380 44.933", "Pt 1.931 12.009 47.949", "Pt 3.676 9.900 48.542", "Pt 0.671 10.666 45.599", "Si -0.060 11.325 49.337", "Si 0.550 13.070 46.258", "Si 2.553 11.247 44.225", "Si 1.770 9.313 47.250", "Pt -1.380 12.442 50.924", "Pt 0.545 10.517 51.614", "Si 0.570 13.059 52.270", "Si 2.495 11.134 50.268"], "doped": ["Si 7.388 7.701 7.866", "Si 0.037 1.927 9.152", "Si -5.742 5.777 10.511", "Si -5.778 7.702 11.870", "Si 3.846 11.552 13.230", "Si -3.850 5.777 14.590", "Si -1.925 1.928 15.951", "Si -1.924 3.853 17.311", "Si -0.311 3.851 7.866", "Si 0.037 5.776 9.152", "Si -5.742 9.626 10.511", "Si 1.921 3.852 11.870", "Si -3.853 7.702 13.230", "Si -3.850 9.627 14.590", "Si -1.925 5.778 15.951", "Si -1.924 7.703 17.311", "Si 3.539 11.551 7.866", "Si -3.813 5.776 9.152", "Si -1.892 1.927 10.511", "Si -1.929 3.852 11.870", "Si 7.695 7.702 13.230", "Si 0.000 1.928 14.590", "Si -5.775 5.778 15.950", "Si -5.774 7.703 17.311", "Si -4.161 7.701 7.866", "Si -3.813 9.626 9.152", "Si -1.892 5.777 10.511", "Si -1.929 7.702 11.870", "Si -0.004 3.853 13.230", "Si 0.000 5.777 14.590", "Si 1.925 1.928 15.950", "Si 1.925 3.853 17.311", "Si 3.538 3.851 7.866", "Si 3.886 5.776 9.151", "Si -1.892 9.626 10.511", "Si -1.929 11.552 11.870", "Si -0.004 7.702 13.230", "Si 0.000 9.627 14.590", "Si 1.925 5.778 15.951", "Si 1.925 7.703 17.311", "Si 3.538 7.701 7.866", "Si 3.886 9.626 9.152", "Si -1.892 13.476 10.510", "Si 5.770 7.702 11.870", "Si -0.004 11.552 13.230", "Si 0.000 13.477 14.590", "Si 1.925 9.628 15.950", "Si 1.925 11.552 17.311", "Si -0.311 7.701 7.866", "Si 0.037 9.626 9.152", "Si 1.958 5.777 10.511", "Si 1.921 7.702 11.870", "Si 3.846 3.853 13.230", "Si 3.849 5.777 14.590", "Si -1.925 9.628 15.951", "Si -1.924 11.553 17.311", "Si -0.311 11.551 7.866", "Si 0.037 13.476 9.152", "Si 1.957 9.627 10.511", "Si 1.921 11.551 11.870", "Si 3.846 7.702 13.230", "Si 3.849 9.627 14.590", "Si 5.774 5.778 15.951", "Si 5.775 7.703 17.311", "H 5.915 7.701 7.663", "H -7.444 7.701 6.493", "H 0.256 3.851 6.493", "H -1.784 3.851 7.663", "H -3.594 3.851 6.493", "H 2.065 11.551 7.663", "H -3.594 7.701 6.493", "H -5.634 7.701 7.663", "H 2.065 3.851 7.663", "H -3.594 11.551 6.493", "H 4.105 7.701 6.493", "H 2.065 7.701 7.663", "H 0.256 7.701 6.493", "H -1.784 7.701 7.663", "H 0.256 11.551 6.493", "H -1.784 11.551 7.663", "Si 0.000 0.004 18.671", "Si 0.001 1.928 20.032", "Si -5.772 5.779 21.393", "Si -5.770 7.704 22.753", "Si -3.847 3.855 24.115", "Si -3.845 5.780 25.475", "Si -1.915 1.930 26.833", "Si -1.909 3.856 28.191", "Si 0.001 15.398 29.543", "Si 0.001 3.853 18.672", "Si 0.002 5.779 20.032", "Si 1.927 1.928 21.392", "Si 1.927 3.853 22.751", "Si -3.845 7.705 24.115", "Si -3.843 9.631 25.476", "Si -1.915 5.780 26.832", "Si -1.918 7.699 28.200", "Si 0.007 3.847 29.569", "Si -3.849 3.853 18.671", "Si -3.849 5.778 20.031", "Si -1.924 1.929 21.394", "Si -1.922 3.855 22.754", "Si 0.004 0.004 24.112", "Si 0.006 1.929 25.470", "Si -5.772 5.778 26.833", "Si -5.771 7.705 28.188", "Si 3.859 11.536 29.532", "Si -3.849 7.703 18.671", "Si -3.848 9.628 20.031", "Si -1.924 5.778 21.392", "Si -1.923 7.703 22.752", "Si 0.004 3.855 24.113", "Si 0.007 5.781 25.473", "Si 1.931 1.931 26.832", "Si 1.928 3.850 28.201", "Si -3.849 7.686 29.550", "Si 3.850 3.854 18.671", "Si 3.851 5.779 20.032", "Si -1.924 9.629 21.392", "Si -1.924 11.554 22.752", "Si 0.002 7.704 24.112", "Si -0.003 9.628 25.472", "Si 1.926 5.780 26.843", "Si 1.926 7.713 28.198", "Si 3.855 3.860 29.558", "Si 3.850 7.704 18.671", "Si 3.851 9.629 20.032", "Si 5.775 5.780 21.393", "Si 5.775 7.704 22.755", "Si -0.001 11.554 24.113", "Si 0.001 13.479 25.474", "Si 1.918 9.631 26.832", "Si 1.920 11.552 28.194", "Si 3.850 7.727 29.560", "Si 0.001 7.703 18.672", "Si 0.001 9.629 20.032", "Si 1.927 5.780 21.393", "Si 1.927 7.705 22.753", "Si 3.851 3.854 24.113", "Si 3.847 5.778 25.475", "Si -1.921 9.630 26.844", "Si -1.920 11.563 28.199", "Si 0.007 7.711 29.566", "Si 0.000 11.553 18.672", "Si 0.001 13.478 20.033", "Si 1.926 9.630 21.393", "Si 1.926 11.554 22.755", "Si 3.850 7.706 24.118", "Si 3.852 9.632 25.479", "Si 5.772 5.781 26.831", "Si 5.772 7.704 28.192", "Si 0.001 11.577 29.568", "Si -0.024 1.902 30.916", "Si 1.951 13.451 32.307", "Si -5.698 7.689 33.628", "Si -3.811 3.896 35.042", "Si -3.688 5.883 36.301", "Si 0.020 5.779 30.923", "Si -5.781 9.584 32.223", "Si 1.930 3.803 33.550", "Si -3.760 7.809 35.003", "Si -3.218 9.704 36.342", "Si -3.862 5.740 30.892", "Si 5.779 9.617 32.338", "Si -1.893 3.863 33.671", "Si -7.615 7.642 34.967", "Si 0.214 1.950 36.169", "Si -3.840 9.616 30.894", "Si -1.940 5.733 32.229", "Si -1.921 7.648 33.554", "Si 0.081 3.943 34.986", "Si 0.627 5.836 36.334", "Si 3.852 5.803 30.907", "Si -1.922 9.628 32.262", "Si -1.957 11.600 33.572", "Si -0.024 7.658 34.926", "Si -0.780 9.532 36.158", "Si 3.868 9.649 30.939", "Si 5.766 5.837 32.274", "Si 5.750 7.706 33.750", "Si -0.128 11.520 35.042", "Si -0.041 13.447 36.426", "Si 0.007 9.650 30.917", "Si 1.951 5.801 32.292", "Si 1.929 7.782 33.631", "Si 3.827 3.816 34.920", "Si 3.069 5.679 36.172", "Si 0.015 13.506 30.943", "Si 1.934 9.686 32.281", "Si 1.895 11.557 33.739", "Si 3.767 7.689 35.134", "Ge 3.735 9.725 36.618", "Pt 0.093 6.269 38.669", "Pt 3.128 5.507 41.975", "Pt -2.776 11.156 42.593", "Pt 1.742 3.977 39.506", "Si 2.116 6.346 39.970", "Si 3.745 4.855 38.262", "Si -4.589 10.528 41.108", "Pt -3.804 10.090 38.684", "Pt -0.753 9.314 41.951", "Pt 1.084 7.321 42.589", "Pt -2.131 7.778 39.490", "Si -1.747 10.161 39.948", "Si -0.083 8.741 38.258", "Si -0.753 6.730 41.106", "Si 6.051 9.308 37.512", "Pt -2.740 3.466 39.066", "Pt 0.610 2.974 42.006", "Pt -5.286 8.629 42.572", "Pt -0.474 1.866 39.670", "Si -0.608 4.242 40.067", "Si 1.564 1.822 38.101", "Si -7.220 8.018 41.267", "Si 2.031 13.376 37.530", "Pt -6.549 7.322 39.068", "Pt -3.387 6.690 41.876", "Pt -1.447 4.792 42.486", "Si -4.452 7.937 39.999", "Si -2.216 5.682 38.147", "Si -3.484 4.249 41.156", "Pt 2.261 8.470 38.992", "Pt 5.772 8.153 41.946", "Pt -0.233 13.697 42.609", "Pt 4.498 6.758 39.693", "Si 4.358 9.132 40.194", "Si 6.470 7.050 38.185", "Si -2.093 13.065 41.231", "Pt -1.595 12.300 38.995", "Pt 1.894 11.991 41.958", "Pt 3.640 9.871 42.590", "Pt 0.656 10.649 39.722", "Si 0.494 13.018 40.190", "Si 2.591 11.166 38.381", "Si 1.774 9.232 41.230", "Si 1.168 4.894 43.260", "Pt -0.152 6.011 44.917", "Pt 3.212 5.586 47.956", "Pt -2.736 11.176 48.562", "Pt 1.946 4.251 45.629", "Si 1.221 4.908 49.341", "Si 1.853 6.660 46.274", "Si 3.841 4.806 44.257", "Si -4.640 10.589 47.261", "Pt -0.097 6.026 50.924", "Pt 1.828 4.101 51.614", "Si 1.853 6.643 52.271", "Si 3.778 4.718 50.268", "Si -2.736 8.673 43.203", "Pt -3.991 9.847 44.935", "Pt -0.634 9.437 47.956", "Pt 1.110 7.327 48.558", "Pt -1.910 8.081 45.612", "Si -2.630 8.755 49.337", "Si -2.000 10.490 46.276", "Si -0.017 8.651 44.252", "Si -0.799 6.742 47.257", "Pt -3.946 9.876 50.924", "Pt -2.021 7.951 51.614", "Si -1.996 10.492 52.271", "Si -0.071 8.567 50.268", "Si -1.403 2.367 43.215", "Pt -2.712 3.456 44.887", "Pt 0.646 3.018 47.959", "Pt -5.307 8.606 48.562", "Pt -0.612 1.699 45.609", "Si -1.346 2.341 49.340", "Si -0.721 4.103 46.264", "Si 1.296 2.258 44.243", "Si -7.219 8.040 47.262", "Pt -2.663 3.460 50.924", "Pt -0.738 1.535 51.614", "Si -0.713 4.076 52.271", "Si 1.212 2.151 50.268", "Si -5.296 6.195 43.238", "Pt -6.583 7.285 44.917", "Pt -3.207 6.861 47.957", "Pt -1.455 4.756 48.557", "Pt -4.467 5.542 45.592", "Si -5.197 6.189 49.341", "Si -4.572 7.945 46.272", "Si -2.570 6.100 44.189", "Si -3.362 4.195 47.248", "Pt -6.513 7.309 50.924", "Pt -4.588 5.385 51.614", "Si -4.563 7.926 52.271", "Si -2.638 6.001 50.268", "Si 3.736 7.456 43.220", "Pt 2.406 8.556 44.927", "Pt 5.777 8.160 47.954", "Pt -0.178 13.741 48.551", "Pt 4.526 6.827 45.603", "Si 3.787 7.479 49.334", "Si 4.423 9.240 46.248", "Si 6.400 7.415 44.230", "Si -2.082 13.162 47.250", "Pt 2.470 8.593 50.924", "Pt 4.395 6.668 51.614", "Si 4.420 9.209 52.271", "Si 6.345 7.284 50.268", "Si -0.150 11.270 43.215", "Pt -1.460 12.381 44.933", "Pt 1.931 12.010 47.948", "Pt 3.677 9.902 48.543", "Pt 0.672 10.667 45.599", "Si -0.059 11.325 49.337", "Si 0.550 13.072 46.258", "Si 2.554 11.249 44.227", "Si 1.771 9.315 47.251", "Pt -1.380 12.442 50.924", "Pt 0.545 10.517 51.614", "Si 0.570 13.059 52.271", "Si 2.495 11.134 50.268"]}, "notes_on_the_results": {"warnings": ["In r²SCAN the Fermi level of the clean and doped cells lies at or past a band edge of Si. Carriers then limit the shift, which depends on the method's gap and the slab's thickness."]}, "run_times": ["r²SCAN relaxation in our DFT code, 24 runs (313 to 314 atoms): 537 to 1,205 s each on 16 vCPUs (AMD EPYC, Intel Xeon).", "search of the dopant's sites with the learned potential PET-MAD (313 atoms): 1,343 s on 16 vCPUs (Intel Xeon).", "r²SCAN single point in our DFT code, 14 runs (2 to 313 atoms): 3 to 389 s each on 16 vCPUs (AMD EPYC).", "r²SCAN single point in our DFT code, 12 runs (313 atoms): 387 to 2,538 s each on 32 vCPUs (AMD EPYC).", "HSE06 single point in our DFT code, 12 runs (313 atoms): 331 to 557 s each on 60 vCPUs (AMD EPYC, Intel Xeon).", "r²SCAN band edges of a bulk crystal in our DFT code, 2 runs (2 atoms): 5 s each on 16 vCPUs (AMD EPYC).", "HSE06 band edges of a bulk crystal in our DFT code (2 atoms): 7 s on 16 vCPUs (AMD EPYC)."]}